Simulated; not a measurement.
{"formula": "C8H4Cu2IN5", "space_group": "C2/c", "property": "refractive index and optical absorption", "method": {"name": "r²SCAN+rVV10 by independent particles, moved to HSE06's gap, without excitons, local fields, phonons or spin–orbit coupling", "program": "dft", "known_error": "In our tests on 54 crystals with direct gaps over 1.2 eV, it missed the refractive index measured below the gap by 3% on average, while Abbe numbers were about a quarter too high, and absorption near the edge was often only half the measured."}, "notes": ["Local fields, which are strong in a molecule or a molecular ion, would lower the index most along its bonds, and can halve the birefringence. If p, d or f levels of I form a band edge, spin–orbit coupling mixes them, which can brighten a weak or forbidden transition, though not one that parity forbids, and can shrink the spread between polarisations.", "The onsets share the error of HSE06's gap. In our tests on 80 compounds of Cu or Ag, HSE06 missed the measured gap by 0.35 eV on average, and was usually too narrow.", "Coordinates of k are in the reciprocal axes of the conventional cell.", "The remaining notes are on the crystal's structure and ground state.", "r²SCAN binds monovalent Cu in halides too weakly against divalent Cu and the metal, by 0.3 to 0.5 eV for each Cu atom in our tests against measurement. So it makes the real CuCl, CuBr and CuI unstable, and halides with less Cu too stable.", "r²SCAN+rVV10 puts Cu's and Ag's filled d levels too high, so such a compound's gap is typically 0.6 to 1.1 eV too narrow, and can close."], "caution": "Some of these results are doubtful; see the notes after them.", "structure": {"cell": {"a": 20.699, "b": 8.647, "c": 11.743, "beta": 110.87}, "sites": [["Cu", "8f", 0.1543, -0.003, 0.2318], ["Cu", "8f", 0.2488, 0.3317, 0.4077], ["C", "8f", 0.0182, 0.1441, 0.5848], ["C", "8f", 0.0405, 0.2411, 0.9595], ["C", "8f", 0.0512, 0.3402, 0.0591], ["C", "8f", 0.0877, 0.2362, 0.8991], ["C", "8f", 0.1092, 0.4343, 0.0958], ["C", "8f", 0.1458, 0.331, 0.937], ["C", "8f", 0.1562, 0.4305, 0.0359], ["C", "8f", 0.1932, 0.3275, 0.8704], ["N", "8f", 0.0656, 0.064, 0.6276], ["N", "8f", 0.1954, 0.2155, 0.7927], ["N", "8f", 0.2307, 0.1075, 0.2045], ["N", "8f", 0.2387, 0.4391, 0.8727], ["N", "8f", 0.2423, 0.2605, 0.7457], ["H", "8f", 0.0145, 0.342, 0.1057], ["H", "8f", 0.0786, 0.1587, 0.823], ["H", "8f", 0.1181, 0.5108, 0.1729], ["H", "8f", 0.2016, 0.504, 0.0661], ["I", "8f", 0.1364, 0.1875, 0.3998]], "relaxed_in": "r²SCAN+rVV10", "starting_structure": "a measured one from the Crystallography Open Database"}, "values": {"refractive_index_at_long_wavelengths": 2.06, "electronic_permittivity": 4.22, "refractive_index_at_589_nm": 2.19, "refractive_index_at_589_nm_by_polarisation": {"nearly perpendicular to the ab plane": 2.1, "along b": 2.12, "at 5° from a": 2.34}, "birefringence_at_long_wavelengths": 0.204, "birefringence_at_589_nm": 0.241, "abbe_number": null, "onset_of_direct_absorption_at_1_per_μm_eV": 2.61, "onset_above_band_gap_eV": 0.04, "onset_of_direct_absorption_at_10_per_μm_eV": 3.07, "direct_absorption_at_589_nm_per_μm": 0, "efficiency_of_an_ideal_solar_cell_0.5_μm_thick_by_direct_absorption_percent": 10.1}, "ground_state": {"method": "r²SCAN+rVV10", "program": "dft", "energy_above_hull_meV_per_atom": 275, "magnetic_order": "none"}, "notes_on_the_results": {"notes": ["Every transition is moved up by 1.05 eV, which makes the least direct gap 2.58 eV, as in HSE06. That is also its band gap, to within 0.02 eV.", "The transition across r²SCAN+rVV10's least direct gap, at the zone-boundary point k = (1, 0, 0), is forbidden or nearly so: its Kane energy 2|p|²/m is under 0.01 eV. The first transition at that point whose mean Kane energy is 1 eV or more lies 2.53 eV higher.", "Some polarisation reaches 1 per μm at 2.60 eV, and at 2.82 eV all of them do, a spread of 0.22 eV. The first polarisation lies at 46° from c and the last at 9° from c, 55° apart.", "Up to 10 eV, the mean ε₂, smoothed by 0.1 eV, has peaks of 3.1 at 4.1 eV, 4.9 at 5.7 eV and 3.5 at 7.8 eV.", "The mean index rises by 0.1856 from 656 to 486 nm, for an Abbe number of 6.4, which doesn't count, since the crystal absorbs at or near those wavelengths.", "Sunlight (AM1.5G) offers 5.4 mA/cm² above the band gap of 2.57 eV, of which a film 500 nm thick on a mirror, with no reflection at its front, absorbs 4.8. With only the radiative loss of a perfect absorber with that gap, a film's efficiency would be 10.1%.", "Spin–orbit coupling, which is left out, narrows the least direct gap by 0.06 eV, and may move the onsets by as much.", "The remaining notes are on the crystal's structure and ground state.", "Its volume ends 5% smaller than in the measured structure from which it began."]}, "run_times": {"this_property": ["HSE06 single point with band energies (80 atoms, 9 k-points, bands at 6 k-points): 1.7 min on 32 vCPUs (Intel Xeon).", "r²SCAN+rVV10 single point with independent-particle optics (80 atoms, 24 k-points, 12-point k-mesh for the optics, 451 bands, k·p interpolation between the k-points): 2.3 min on 16 vCPUs (Intel Xeon).", "r²SCAN+rVV10 single point with independent-particle optics (80 atoms, 24 k-points, 1 k-point for the optics, 109 empty bands): 66 s on 16 vCPUs (Intel Xeon).", "Together these used 1.8 vCPU-hours."]}}